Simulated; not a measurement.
{"formula": "ZrFeCoP2", "space_group": "I-4m2", "property": "plasma frequency and Fermi velocity", "method": {"name": "r²SCAN", "program": "The DFT code and BoltzTraP2 26.3.1", "known_error": "In our tests on 28 metals, its plasma frequencies missed the measured ones by 13% in the median and were mostly too high, most of all in the magnets Fe and FeSn, at 1.7 and 2.6 times the measured."}, "notes": ["BoltzTraP2 interpolated the bands from 165 irreducible k-points. The sums over the Fermi surface are at 300 K, without spin–orbit coupling. The plasma frequency is Drude's, unscreened. All electrons are taken to have one mean free path λ, which isn't calculated. Correlations that make electrons heavier are left out.", "These are the figures of the magnetic order that is given, and can change much with that order.", "The remaining notes are on the crystal's structure and ground state.", "r²SCAN puts the magnetic metals Cr, Fe and Co too low in energy beside many of their compounds, so one that has been made can seem unstable, most of all where that element is among its competing phases.", "r²SCAN can give a metal moments that are too large, or that the real one lacks, and can choose the wrong order."], "structure": {"cell": {"a": 3.751, "c": 9.097}, "sites": [["Zr", "2a", 0, 0, 0], ["Fe", "2c", 0, 0.5, 0.25], ["Co", "2d", 0, 0.5, 0.75], ["P", "4e", 0, 0, 0.374]], "relaxed_in": "r²SCAN", "starting_structure": "a calculated one from the Alexandria database"}, "values": {"plasma_frequency_eV": 3.08, "rms_fermi_velocity_1e5_m_per_s": 3.12, "resistivity_times_mean_free_path_1e-16_ohm_m2": 17.2, "lowest_plasma_frequency_eV": 3.03, "highest_plasma_frequency_eV": 3.18, "resistivity_times_mean_free_path_along_best_axis_1e-16_ohm_m2": 17.2, "resistivity_times_mean_free_path_along_worst_axis_1e-16_ohm_m2": 17.2}, "ground_state": {"method": "r²SCAN", "program": "dft", "energy_above_hull_meV_per_atom": 63, "magnetic_order": "antiferromagnetic"}, "notes_on_the_results": {"notes": ["The plasma frequency is 3.03 eV in the ab plane and 3.18 along c, with a root mean square of 3.08. On their own k-mesh, these sums have 0.48 states per eV and atom at the Fermi level."]}, "run_times": {"this_property": ["r²SCAN single point with band energies, 3 runs (10 atoms, 726 k-points, spin-polarised): from 23 s (bands at 72 k-points) to 49 s (bands at 320 k-points) on 16 vCPUs (AMD EPYC), summing to 1.7 min.", "BoltzTraP2, band interpolation and Boltzmann transport, 2 runs (10 atoms, 12 bands): 4 s (72 irreducible k-points) and 5 s (165 irreducible k-points) on 4 vCPUs (Intel Xeon).", "Together these used 28 vCPU-minutes."]}}